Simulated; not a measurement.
{"material": "amorphous Si₄₀B₃₇C₂₃ at 2.239 g/cm³", "family": "covalent amorphous films", "design": {"base": "Si", "second": "C", "second_percent": 23, "third": "B", "third_percent": 37, "fourth": null, "fourth_percent": 0, "packing": 90}, "nominal_atomic_percent": {"B": 37.0, "C": 23.0, "Si": 40.0}, "method": "One cell of this glass, which learned potentials quenched from the melt and DFT then relaxed. One cell's values scatter about the glass's. Springs hindered gas molecules from forming while it was hot, and where there is Si they also hinder any O from bonding to C or H. The density is an input. So fast a quench leaves far more dangling bonds than a real film has, and the composition may really crystallise or unmix. VASP then calculated the cells in r²SCAN+rVV10 at one k-point, without spin. A cell counts as relaxed if no force is over 0.15 eV/Å. A learned potential proposes how the ions follow a strain or a field, and directions in which it slides are pinned. That can leave one cell's modulus a fifth too high. The moduli are Voigt's averages, an upper bound. Neighbours are counted within 0.4 Å of the sum of their covalent radii but not across four-membered rings, and their means are over the atoms other than hydrogen. The mean bond length averages each kind of bond's median, and leaves out bonds to hydrogen. The formation energy is from the elements' crystals and molecules, whose runs had their own cutoff and k-meshes, with no correction. The electrons' responses are plain r²SCAN's. The spectrum is of independent electrons on a finer mesh, with the empty bands raised by HSE06's shift. The index is at 633 nm, from ε∞ in a finite field, with that spectrum's dispersion. A defect's absorption can pull a cell's index below √ε∞.", "check_against_measurements": {"summary": "Against measurements on deposited films, at their measured densities, this method's mean error, and its root-mean-square error in a change, were: Young's modulus 15% high and 31% (9 cases, and 4 with no value); index 31% high and 76% (10 cases, and 7 with no value); dielectric constant κ 4% low and 23% (13 cases, and 1 with no value). Over amorphous materials of all sorts, they were 1% high and 2% for 50 bond lengths, and 1% high and 13% for 53 coordination numbers. The index did no better than predicting no change. No formation energy or thermal conductivity was compared.", "properties": {"Young's modulus": {"bar": "missed, with an error in a change of 31%, against a bar of 22% and 143% for predicting no change", "least_change_taken_as_resolved": "37%"}, "dielectric constant κ": {"bar": "missed, with an error in a change of 23%, against a bar of 15% and 40% for predicting no change", "least_change_taken_as_resolved": "27%"}, "mean bond length": {"bar": "missed, with an error in a change of 2.7% among films, against a bar of 2% and 22% for predicting no change", "least_change_taken_as_resolved": "4%"}, "mean coordination number": {"bar": "missed, with an error in a change of 13% (15% among films), against a bar of 10% and 69% for predicting no change", "least_change_taken_as_resolved": "17%"}}, "failed": {"refractive index": "an error in a change of 76%, against a bar of 3.5% and 18% for predicting no change"}}, "atoms_in_the_cell": {"B": 36, "C": 23, "Si": 39}, "density_g_per_cm3": 2.239, "youngs_modulus_gpa": 154.47, "mean_coordination": 4.082, "mean_bond_length_angstrom": 1.942, "formation_energy_ev_per_atom": 0.37, "pressure_gpa": -3.986, "bulk_modulus_gpa": 101.383, "shear_modulus_gpa": 61.983, "failures": [], "structure_from_the_learned_potential": {"cubic_cell_side_angstrom": 10.93, "positions_angstrom": {"B": [[6.537, 5.337, 8.393], [2.636, 9.344, 9.025], [9.531, 10.419, 9.723], [0.474, 2.534, 1.838], [0.82, 2.554, 0.204], [7.882, 0.39, 0.823], [4.206, 2.92, 0.672], [4.638, 1.084, 4.799], [7.88, 6.051, 9.244], [6.766, 1.32, 3.188], [10.74, 9.206, 9.435], [5.57, 9.512, 9.556], [9.489, 4.368, 5.963], [1.828, 7.382, 6.124], [4.42, 0.611, 7.955], [7.132, 7.441, 7.531], [2.785, 3.205, 3.192], [6.767, 2.263, 0.033], [5.245, 10.032, 7.943], [0.671, 10.56, 5.539], [8.596, 2.657, 2.028], [5.136, 10.856, 10.588], [1.812, 5.599, 6.178], [10.554, 5.566, 8.562], [4.391, 1.205, 9.631], [0.004, 6.452, 3.66], [4.672, 5.606, 4.593], [7.523, 0.62, 5.619], [8.741, 1.843, 6.276], [1.379, 6.451, 4.691], [4.062, 10.328, 9.206], [9.183, 0.917, 7.786], [6.751, 10.73, 9.819], [8.911, 5.965, 0.797], [1.767, 1.892, 2.982], [7.625, 9.898, 2.841]], "C": [[7.841, 0.713, 7.168], [5.884, 8.143, 10.351], [2.826, 6.536, 7.003], [5.711, 5.507, 3.445], [2.198, 10.524, 5.865], [8.15, 7.513, 8.733], [6.073, 1.217, 10.014], [7.336, 2.812, 3.019], [8.283, 3.436, 6.25], [8.278, 1.962, 0.61], [1.996, 1.875, 10.369], [5.848, 6.558, 7.69], [3.374, 2.046, 10.502], [1.205, 9.845, 8.831], [6.965, 0.156, 2.146], [8.122, 5.279, 10.592], [10.055, 2.982, 2.512], [4.005, 3.312, 2.195], [8.124, 10.269, 10.494], [10.007, 0.894, 9.116], [8.898, 7.538, 0.712], [6.201, 1.245, 4.755], [5.776, 3.396, 0.521]], "Si": [[0.472, 8.178, 2.636], [2.822, 4.801, 4.481], [3.515, 0.668, 3.116], [10.724, 8.058, 0.295], [7.802, 8.03, 2.164], [7.319, 3.582, 7.894], [7.778, 8.394, 10.344], [5.089, 6.709, 9.464], [3.002, 4.904, 1.826], [6.301, 1.362, 8.102], [0.343, 4.513, 7.0], [1.017, 0.845, 8.974], [7.28, 6.521, 3.842], [3.287, 1.07, 6.405], [2.824, 7.183, 8.815], [5.184, 9.035, 6.149], [10.851, 1.652, 3.675], [0.918, 6.237, 9.972], [1.063, 4.552, 0.65], [5.803, 3.857, 2.399], [4.577, 6.727, 6.341], [1.245, 9.229, 6.943], [10.705, 1.364, 6.012], [10.226, 4.985, 2.22], [8.33, 9.952, 4.683], [5.568, 8.252, 1.275], [7.322, 2.736, 4.86], [9.357, 5.789, 4.579], [9.973, 7.538, 8.452], [9.807, 2.249, 10.41], [6.33, 4.822, 10.436], [5.123, 10.559, 1.633], [7.289, 8.114, 5.611], [2.624, 7.824, 3.693], [3.449, 9.796, 4.713], [1.449, 2.386, 7.196], [4.378, 6.654, 2.517], [9.19, 4.256, 9.355], [10.548, 10.126, 3.89]]}}, "structure_relaxed_by_dft": {"cubic_cell_side_angstrom": 10.93, "positions_angstrom": {"B": [[6.54, 5.397, 8.336], [2.679, 9.32, 9.059], [9.539, 10.442, 9.667], [0.445, 2.495, 1.894], [0.849, 2.512, 0.265], [7.875, 0.417, 0.774], [4.203, 2.89, 0.668], [4.683, 1.187, 4.822], [7.832, 6.105, 9.242], [6.779, 1.347, 3.183], [10.774, 9.243, 9.35], [5.629, 9.484, 9.551], [9.521, 4.384, 5.988], [1.76, 7.407, 6.165], [4.417, 0.569, 7.953], [7.155, 7.472, 7.503], [2.766, 3.153, 3.23], [6.766, 2.263, 0.043], [5.266, 9.999, 7.953], [0.654, 10.493, 5.651], [8.551, 2.665, 1.991], [5.16, 10.81, 10.587], [1.796, 5.643, 6.206], [10.545, 5.564, 8.53], [4.406, 1.171, 9.647], [10.921, 6.503, 3.648], [4.629, 5.643, 4.574], [7.571, 0.657, 5.644], [8.759, 1.869, 6.344], [1.332, 6.476, 4.741], [4.087, 10.303, 9.235], [9.181, 0.947, 7.86], [6.776, 10.709, 9.865], [8.89, 5.92, 0.802], [1.753, 1.854, 2.932], [7.615, 9.898, 2.845]], "C": [[7.857, 0.739, 7.22], [5.931, 8.109, 10.364], [2.795, 6.598, 7.022], [5.718, 5.526, 3.465], [2.186, 10.685, 5.672], [8.181, 7.551, 8.691], [6.075, 1.194, 10.038], [7.316, 2.844, 2.981], [8.293, 3.458, 6.255], [8.275, 1.985, 0.583], [2.012, 1.85, 10.376], [5.837, 6.607, 7.647], [3.392, 2.052, 10.5], [1.268, 9.865, 8.811], [6.993, 0.191, 2.129], [8.09, 5.288, 10.572], [10.013, 2.924, 2.533], [3.999, 3.272, 2.2], [8.173, 10.259, 10.486], [10.062, 0.926, 9.141], [8.933, 7.495, 0.699], [6.241, 1.264, 4.753], [5.748, 3.398, 0.492]], "Si": [[0.494, 8.205, 2.565], [2.793, 4.797, 4.427], [3.541, 0.715, 3.168], [10.763, 7.967, 0.22], [7.866, 8.04, 2.159], [7.324, 3.605, 7.909], [7.826, 8.382, 10.332], [5.118, 6.705, 9.448], [2.967, 4.859, 1.92], [6.306, 1.378, 8.133], [0.376, 4.475, 6.998], [1.071, 0.867, 8.957], [7.294, 6.531, 3.832], [3.303, 1.154, 6.385], [2.836, 7.158, 8.865], [5.186, 9.068, 6.157], [10.77, 1.566, 3.686], [0.939, 6.157, 9.969], [1.054, 4.522, 0.696], [5.788, 3.875, 2.405], [4.541, 6.78, 6.297], [0.76, 9.046, 7.077], [10.761, 1.387, 6.023], [10.162, 4.949, 2.24], [8.312, 9.971, 4.698], [5.609, 8.217, 1.299], [7.329, 2.77, 4.841], [9.358, 5.793, 4.551], [9.996, 7.495, 8.335], [9.815, 2.286, 10.415], [6.337, 4.779, 10.375], [5.151, 10.531, 1.638], [7.28, 8.116, 5.58], [2.604, 7.86, 3.689], [3.447, 9.747, 4.737], [1.492, 2.42, 7.227], [4.335, 6.653, 2.506], [9.165, 4.264, 9.332], [10.541, 10.056, 3.931]]}}, "run_times": ["melt and quenches on learned NEPs in LAMMPS, and an anneal on PET-MAD-S 1.6, 6 runs (97 to 102 atoms): 2,373 to 4,286 s each on 4 vCPUs (AMD EPYC, Intel Xeon).", "r²SCAN+rVV10 relaxation in VASP, 6 runs (97 to 102 atoms): 365 to 1,028 s each on 16 vCPUs (AMD EPYC, Intel Xeon).", "r²SCAN response to a field in VASP, with no result, 3 runs: 54 to 5,569 s each on 16 vCPUs (AMD EPYC, Intel Xeon).", "r²SCAN+rVV10 elastic constants in VASP, 6 runs (97 to 102 atoms): 643 to 1,664 s each on 16 vCPUs (AMD EPYC, Intel Xeon).", "HSE06 levels in VASP, 4 runs (97 to 102 atoms): 66 to 119 s each on 16 vCPUs (AMD EPYC, Intel Xeon).", "r²SCAN optical spectrum in VASP, 4 runs (97 to 102 atoms): 328 to 395 s each on 16 vCPUs (AMD EPYC).", "r²SCAN response to a field in VASP (98 atoms): 1,397 s on 16 vCPUs (Intel Xeon).", "a step, with no result: 315 s on 16 vCPUs (AMD EPYC)."]}